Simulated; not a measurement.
{"material": "A free film of monoclinic (P2₁/c) HfO2 with (111) faces, 5 layers of cations thick, at +3% biaxial strain, bare", "series": ["A free film of monoclinic (P2₁/c) HfO2 with (111) faces, 5 layers of cations thick, bare. What changes is the strain.", "A free film of HfO2 with faces that come from the fluorite cube's {111}, 5 layers of cations thick, at +3% biaxial strain, bare. What changes is the phase and its face.", "A free film of a compound in the phase monoclinic (P2₁/c) with (111) faces, 5 layers of cations thick, at +3% biaxial strain, bare. What changes is the compound."], "method": "Plane-wave PAW DFT in VASP 6.6.1, with static nuclei and a 600 eV cutoff, on a neutral periodic film of Hf20O40 with 14 Å of vacuum and a dipole correction. It was cut from the crystal's r²SCAN+rVV10 structure (indexed on a cell of 5.087, 5.183 and 5.249 Å at 90.0°, 99.3° and 90.0°), with a face of 7.480 × 7.598 Å at 114.9°. Energies are on a 1×2 k-mesh that is shifted off Γ. Levels are on a 2×2 one with Γ, which can miss a band's edge, and so are HSE06's energies, as differences from r²SCAN+rVV10's. One-shot HSE06 is HSE06's energy and levels on r²SCAN+rVV10's orbitals, without self-consistency. There is no vibrational energy, substrate or electrode. The learned potential PET-MAD, with an electrostatic term of ours, relaxed 282 arrangements of a face on 1 cut between the layers of cations, with the inside held, and then 15 whole films. It also relaxed 3 starts made from the forms that like films take at another thickness or strain, in a smaller cell or in a like compound. With steps from PET-MAD, r²SCAN+rVV10 relaxed 1 structure. No larger cell was searched, and no other phase unless this film or a like one fell into it. Every atom was free, with no symmetry. The other functionals' values are single points on that structure and on its crystal's. By our own marks, a film keeps its phase if at most a twentieth of its middle layers' bonds break, as few are new, and as vectors they lie within 0.42 Å of the crystal's on average. A bond that moves by over 1.2 Å counts as broken.", "known_errors": ["r²SCAN+rVV10's bare surface energies, as means over Wulff shapes, against 17 measured on oxides, nearly all by calorimetry on powders: 28% off on average (our mark is 25%), and 7 are too large in size; the changes between them are 79% off (mark 50%), and 37 of 49 go the right way. This missed our marks. The measurements disagree too: monoclinic ZrO2 has 3.45 J/m² by its heat of solution (Radha et al., 2009), and 1.93 by that of adsorbing water (Drazin and Castro, 2015).", "r²SCAN+rVV10's shifts of the outer atoms, against 18 from diffraction on TiO2, Al2O3, MgO and ZnO: 64% off on average (our mark is 40%), and 12 are too large in size; 16 of 18 have the right sign. This missed our marks.", "The crystals' ionisation energies in HSE06, one-shot or self-consistent, against 9 from photoemission on oxides and GaN: 7% off on average (our mark is 10%), and 3 are too large in size; the changes between them are 71% off (mark 50%), and 24 of 27 go the right way. This missed our marks.", "A search with twice the effort, from another seed, found a lower form, by over 0.02 J/m², in 0 of 40 bare films that keep their phase. The largest gain was 0.00 J/m², or 0% of their mean surface energy.", "The records give the forms so found, but a film with no such start may have missed as much.", "In PBEsol, Quantum ESPRESSO's energies for each area differ from VASP's by 1.1% on average, in 82 of our bare films.", "On average over the 348 of our bare HfO2 films that had both, one-shot HSE06 differs from self-consistent HSE06 by 0.3% in the energy for each area, +0.05 eV (+0.6%) in the ionisation energy and +0.13 eV (+2.5%) in the gap.", "Another code, our DFT code, with its own PAW files, puts the polar, antipolar and tetragonal crystals' r²SCAN+rVV10 energies over the monoclinic's within 2.1 meV per cation of VASP's, and within 3.5%."], "thickness_at_the_crystal's_density_nm": 1.37, "r²SCAN+rVV10_phase": "Of the 56 bonds that its middle has as cut, it has broken 0, and it has made 0 new. As vectors they lie 0.04 Å from the crystal's. The coordination there is 6.7. So it keeps its phase.", "energies": {"about": "The film's energy over that of its crystal under the same strain, for the area of its two faces, so it's their mean.", "surface_energy_J_per_m2": {"r²SCAN+rVV10": 1.819, "r²SCAN": 1.59, "PBEsol": 1.497, "LDA": 1.73, "one-shot HSE06": 1.457, "spread_as_percent_of_the_main_value": 20}, "the_compound's_usual_phase": "monoclinic (P2₁/c)", "the_film's_energy_over_that_phase's_crystal_meV_per_cation": {"r²SCAN+rVV10": 649.2, "r²SCAN": 562.5, "PBEsol": 537.5, "LDA": 646.5, "one-shot HSE06": 521.9}, "its_own_crystal's_part_of_that_meV_per_cation": {"r²SCAN+rVV10": 63.8, "r²SCAN": 50.8, "PBEsol": 55.7, "LDA": 89.7, "one-shot HSE06": 53.1}}, "r²SCAN+rVV10_stress": {"about": "The film's stress beyond its crystal's, as the mean of its two faces. It's positive where a face would shrink, and x is along the cell's first axis.", "surface_stress_N_per_m": {"xx": 3.58, "yy": 1.92, "xy": -0.55}, "the_crystal's_own_GPa": {"xx": 11.16, "yy": 7.9, "xy": -1.04}}, "levels_eV": {"the_top's_vacuum_over_the_bottom's": {"r²SCAN+rVV10": 0.0, "r²SCAN": 0.0, "PBEsol": 0.0, "LDA": 0.0}, "about_the_edges": "Against the vacuum beside each face. The film's own edges are its last filled and first empty levels, wherever in the film they lie. The crystal's edges are those of the bulk, placed by the mean potential at the middle layers' cations, so they leave out surface states and confinement.", "the_film's_own_edges": {"r²SCAN+rVV10": {"top": {"ionisation_energy": 7.06, "electron_affinity": 2.54}, "bottom": {"ionisation_energy": 7.06, "electron_affinity": 2.54}, "gap": 4.52}, "one-shot HSE06": {"top": {"ionisation_energy": 7.82, "electron_affinity": 2.07}, "bottom": {"ionisation_energy": 7.82, "electron_affinity": 2.07}, "gap": 5.75}}, "the_crystal's_edges": {"r²SCAN+rVV10": {"top": {"ionisation_energy": 7.15, "electron_affinity": 2.73}, "bottom": {"ionisation_energy": 7.15, "electron_affinity": 2.73}, "gap": 4.42}, "one-shot HSE06": {"top": {"ionisation_energy": 7.88, "electron_affinity": 2.26}, "bottom": {"ionisation_energy": 7.88, "electron_affinity": 2.26}, "gap": 5.62}}}, "r²SCAN+rVV10_structure": {"about": "Coordinations are Hoppe's effective ones, with their weighted bond lengths. An anion's charge is Bader's, with its hydrogens'. A face's anions are those down to 1.2 Å under its outer layer of cations.", "space_group_within_0.05_A": "P-1", "its_cut_leaves_two_like_faces": true, "the_crystal": {"coordination": 6.7, "bond_A": 2.14, "bader_charge_e": 2.66, "anions": ["4 O on 3 cations at 2.09 Å, -1.30 e", "4 O on 4 cations at 2.21 Å, -1.36 e"]}, "layers_of_cations_from_the_top": {"coordination": [5.2, 6.7, 6.7, 6.7, 5.2], "bond_A": [2.098, 2.14, 2.139, 2.139, 2.099], "bader_charge_e": [2.62, 2.66, 2.66, 2.66, 2.62]}, "spacings_between_them_A": [2.733, 2.747, 2.747, 2.732], "their_changes_from_the_crystal's_percent": [-0.4, 0.1, 0.1, -0.4], "each_face's_anions_and_any_foreign_ones_inside": {"top": ["3 O on 2 cations at 2.03 Å, -1.29 e", "3 O on 3 cations at 2.14 Å, -1.32 e", "2 O on 4 cations at 2.23 Å, -1.34 e"], "bottom": ["3 O on 2 cations at 2.03 Å, -1.29 e", "3 O on 3 cations at 2.14 Å, -1.32 e", "2 O on 4 cations at 2.23 Å, -1.34 e"]}, "cell_A": [[7.48, 0.0, 0.0], [-3.198, 6.892, 0.0], [0.0, 0.0, 27.1]], "fractional_positions": {"O": "0.3708 0.2428 0.7415; 0.0256 0.3536 0.7315; 0.5737 0.9820 0.7304; 0.0117 0.8346 0.7243; 0.6275 0.5400 0.6842; 0.2275 0.6699 0.6831; 0.1538 0.1603 0.6657; 0.7938 0.2643 0.6607; 0.7477 0.9099 0.6421; 0.3885 0.0071 0.6347; 0.9376 0.6411 0.6261; 0.3470 0.4939 0.6198; 0.5689 0.3257 0.5821; 0.9761 0.1800 0.5763; 0.5211 0.8213 0.5689; 0.1673 0.9170 0.5602; 0.1014 0.5602 0.5417; 0.7478 0.6620 0.5344; 0.2923 0.3045 0.5227; 0.7002 0.1590 0.5181; 0.9290 0.9825 0.4819; 0.3369 0.8371 0.4773; 0.8814 0.4796 0.4656; 0.5278 0.5814 0.4583; 0.4619 0.2246 0.4398; 0.1081 0.3203 0.4311; 0.6531 0.9616 0.4237; 0.0603 0.8158 0.4179; 0.2822 0.6476 0.3802; 0.6917 0.5005 0.3739; 0.2407 0.1345 0.3653; 0.8815 0.2316 0.3579; 0.8353 0.8772 0.3393; 0.4753 0.9812 0.3343; 0.4017 0.4716 0.3169; 0.0017 0.6015 0.3158; 0.6175 0.3069 0.2758; 0.0555 0.1595 0.2696; 0.6036 0.7879 0.2685; 0.2584 0.8987 0.2585", "Hf": "0.3127 0.9926 0.7090; 0.8433 0.0699 0.7047; 0.3082 0.4217 0.6985; 0.9143 0.5504 0.6966; 0.6602 0.6415 0.6109; 0.2324 0.7152 0.6044; 0.6868 0.1136 0.5974; 0.2495 0.1804 0.5927; 0.0178 0.3018 0.5062; 0.5850 0.3762 0.5029; 0.0442 0.7654 0.4971; 0.6114 0.8399 0.4938; 0.3797 0.9612 0.4073; 0.9424 0.0280 0.4026; 0.3968 0.4264 0.3956; 0.9690 0.5000 0.3891; 0.7149 0.5911 0.3034; 0.3210 0.7198 0.3015; 0.7859 0.0717 0.2953; 0.3165 0.1489 0.2910"}}, "run_times": ["a crystal's r²SCAN+rVV10 relaxation in VASP, with steps from PET-MAD (12 atoms): 473 s on 16 vCPUs (AMD EPYC).", "a crystal's r²SCAN+rVV10 relaxation in VASP, with steps from PET-MAD (12 atoms): 1,044 s on 8 vCPUs (AMD EPYC).", "a search of the faces with the learned potential PET-MAD, 2 runs (60 atoms): 165 to 366 s each on 16 vCPUs (AMD EPYC).", "a film's r²SCAN+rVV10 relaxation in VASP, with steps from PET-MAD (60 atoms): 750 s on 16 vCPUs (AMD EPYC).", "relaxations with the learned potential PET-MAD (60 atoms): 68 s on 8 vCPUs (AMD EPYC).", "a film's single points in VASP, in r²SCAN+rVV10, r²SCAN, PBEsol and the LDA, with Bader's charges by critic2 (60 atoms): 992 s on 16 vCPUs (Intel Xeon).", "a film's one-shot HSE06 single point in VASP, after one in r²SCAN+rVV10 (60 atoms): 1,362 s on 16 vCPUs (AMD EPYC).", "a crystal's single points in VASP, in r²SCAN+rVV10, r²SCAN, PBEsol and the LDA, with Bader's charges by critic2, 2 runs (12 atoms): 206 to 330 s each on 8 vCPUs (AMD EPYC).", "a crystal's one-shot HSE06 single point in VASP, after one in r²SCAN+rVV10, 3 runs (12 atoms): 135 to 345 s each on 8 vCPUs (AMD EPYC).", "a crystal's single points in VASP, in r²SCAN+rVV10, r²SCAN, PBEsol and the LDA, with Bader's charges by critic2 (12 atoms): 176 s on 16 vCPUs (AMD EPYC)."]}